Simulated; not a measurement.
{"material": "amorphous SiO₂/largely crystalline HfO₂ with an oxide layer of 75% Ga and 25% La", "family": "dipole layers between amorphous silica and largely crystalline hafnia", "design": {"dopant": "Ga", "codopant": "La", "share": 25}, "added_cations_1e14_per_cm2": {"Ga": 5.44, "La": 1.81}, "method": "Learned potentials made this structure. NEP89 quenched the two films, and PET-MAD relaxed them, and then, with every mass set to 25 u, melted the middle of the stack at 5000 K, held it at 3200 K for 4.5 ps, cooled it to 1400 K in 9 ps and then to 100 K, and relaxed it. r²SCAN at 500 eV (PAW, Γ point, dipole correction) then relaxed it for up to 12 steps, towards 0.12 eV/Å. Atoms tagged 0 stayed where the potentials put them, and those tagged 2 moved as one body. The undoped stacks' and crystalline oxides' values were calculated beforehand in the DFT code, with the same PAW files. A threshold shift is the vacuum step of a blank, which is the same stack with a layer of HfO₂, less this stack's.", "check_against_measurements": "This method missed its check: for six elements, differences between mean shifts were 0.32 V off, where 0.25 was allowed and predicting no change gives 0.44. That supports a large change's direction, and not its size. The other quantities are unchecked. No measured shift was compared for Ga.", "limits": "There is no silicon channel, gate metal or fixed charge, and the layer was put at the interface by hand. The potentials have no explicit long-range electrostatics. PET-MAD's energies favour large dipoles more than r²SCAN's do, so it probably exaggerates differences between layers. The slab's free faces can set its gap. The melt's height is fixed by an assumed volume for each oxide, which the added thickness mostly repeats.", "note": "This is one small glass. Its step scatters from glass to glass by 0.6 to 1.2 V, depending on the layer, so only the mean of many is a prediction. A state's shares are as the DFT code divides it among the atoms, and another division would give other shares.", "zero_of_the_shifts": "The blank only adds HfO₂ to HfO₂, which should shift nothing, yet its vacuum step lies 0.26 ± 0.05 V from that of the stack with no layer, for an unknown cause. So the zero of these shifts is unsure by about that much, and those from the blank were mostly more negative than the measured ones. This layer's mean shift is negative from the blank and positive from the stack with no layer, so the calculation doesn't show which way it moves a threshold.", "threshold_shift_of_all_cells_V": {"mean": -0.151, "standard_error": 0.07, "cells": 128, "mean_from_the_stack_with_no_layer": 0.114}, "r2SCAN": {"vacuum_step_hafnia_less_silica_eV": -1.758, "slab_gap_eV": 4.316, "highest_filled_state_shares": {"O": 0.94, "Si": 0.02, "Hf": 0.01, "Ga": 0.0, "La": 0.03}, "lowest_empty_state_shares": {"O": 0.39, "Si": 0.0, "Hf": 0.6, "Ga": 0.0, "La": 0.0}, "threshold_shift_V": 0.389, "largest_force_left_eV_per_angstrom": 0.087, "dopants": {"Ga": {"effective_coordination_number": 3.71, "oxygen_bond_angstrom": 1.834, "share_of_its_oxygens_on_Si": 0.61, "share_of_its_oxygens_on_Hf": 0.33}, "La": {"effective_coordination_number": 4.61, "oxygen_bond_angstrom": 2.4, "share_of_its_oxygens_on_Si": 0.6, "share_of_its_oxygens_on_Hf": 0.4}}, "Si_O_Si_bridges": 39, "oxygens_on_one_Si": 18, "O_O_bonds": 0}, "structure_from_the_learned_potentials": {"cell_angstrom": [10.5, 10.5, 29.0], "elements": "O O Si O O O O Si Si O O Si O O O Si O O Si Si Si O O Si O O O Si O O Si Si O O O O O Si Si O O O Si Si O O Si O O Si O O O O O O O O O Si O Si Si O O O O Si Si O O Si Hf O O O Hf Hf O O O Hf O Hf O Hf Hf O O Hf Hf O O O O Hf O O O O Hf Hf O Hf Hf O O O O O O O O O Hf Hf Hf Hf O O O O O Hf O O Hf O O O O Hf O O O Hf Hf O O O Hf O O O Ga O Ga O O Ga O O La O La Ga O Ga O O Ga O O O", "tags": "10001011101011000110110111110011001110110101000100010101111001010000100011221212111121222222212221121212211211221112122212211111111212221122122111111111111111111111", "positions_angstrom": [[9.827, 0.801, 11.601], [0.514, 7.755, 8.121], [7.578, 5.099, 6.16], [5.448, 2.96, 7.514], [0.003, 9.139, 10.229], [6.96, 9.418, 5.943], [1.077, 7.075, 11.908], [9.213, 3.919, 13.01], [2.734, 0.444, 9.666], [1.35, 4.02, 5.576], [0.265, 7.85, 14.777], [0.034, 3.964, 6.56], [1.43, 1.296, 10.068], [4.658, 10.124, 13.382], [3.249, 5.728, 5.806], [6.077, 6.374, 8.414], [7.47, 6.648, 5.586], [10.054, 6.423, 10.041], [9.61, 0.015, 10.196], [3.808, 7.034, 6.57], [6.832, 2.68, 11.794], [7.93, 3.889, 12.056], [5.039, 7.69, 5.741], [9.11, 2.015, 15.485], [1.988, 4.272, 10.956], [8.028, 10.091, 10.405], [7.036, 2.139, 10.253], [4.933, 4.348, 13.175], [6.71, 7.757, 7.847], [0.316, 5.029, 7.751], [6.814, 0.565, 9.876], [4.617, 9.782, 11.807], [4.504, 6.445, 7.944], [2.979, 3.756, 7.647], [3.252, 10.153, 11.01], [5.22, 8.252, 11.704], [0.005, 2.221, 16.304], [4.164, 3.02, 8.471], [10.353, 7.74, 11.058], [2.206, 8.815, 16.279], [4.05, 3.232, 5.323], [2.121, 6.039, 9.117], [5.555, 2.891, 5.908], [1.029, 7.64, 16.148], [9.461, 0.794, 8.754], [3.743, 1.508, 8.879], [9.966, 0.881, 7.224], [5.656, 0.107, 10.875], [0.534, 10.145, 6.912], [2.902, 4.169, 6.056], [2.411, 9.718, 8.651], [6.151, 6.353, 10.048], [6.595, 4.036, 5.396], [5.355, 3.334, 11.974], [0.008, 2.388, 6.948], [6.2, 8.968, 16.201], [5.531, 5.818, 12.739], [3.72, 6.258, 11.021], [1.437, 6.084, 16.403], [0.559, 6.25, 8.762], [9.084, 4.483, 5.994], [5.221, 6.68, 11.37], [1.488, 8.949, 7.566], [4.249, 4.122, 9.655], [8.576, 0.774, 6.414], [6.12, 1.372, 5.733], [6.996, 5.216, 7.695], [7.029, 0.372, 6.669], [3.044, 5.138, 10.096], [2.605, 8.134, 6.68], [6.599, 0.377, 8.293], [6.583, 7.89, 6.222], [1.662, 2.1, 17.452], [2.955, 9.268, 20.022], [6.52, 5.623, 23.669], [1.601, 0.375, 21.863], [6.85, 5.629, 18.385], [2.712, 9.122, 22.145], [8.187, 3.96, 18.226], [9.378, 3.873, 21.664], [5.634, 0.52, 17.84], [4.285, 3.746, 19.495], [9.183, 8.055, 12.129], [9.561, 4.08, 19.593], [4.077, 2.125, 23.633], [1.721, 9.263, 18.385], [0.125, 0.371, 23.25], [4.131, 0.375, 21.669], [9.326, 2.124, 23.624], [2.715, 2.124, 22.154], [7.962, 5.622, 22.141], [9.324, 5.627, 23.62], [6.521, 9.118, 23.669], [5.422, 5.468, 19.775], [1.268, 2.123, 23.677], [5.376, 0.369, 23.254], [4.128, 3.872, 21.67], [8.154, 9.069, 19.948], [0.217, 9.034, 19.836], [6.847, 3.87, 21.862], [4.282, 7.331, 19.583], [5.375, 7.369, 23.247], [3.025, 2.109, 19.994], [5.376, 3.87, 23.255], [7.963, 2.121, 22.147], [2.957, 5.439, 20.01], [6.974, 5.626, 16.264], [1.598, 3.872, 21.864], [8.996, 3.297, 14.453], [5.394, 9.198, 19.703], [9.375, 7.371, 21.658], [6.848, 0.371, 21.86], [5.625, 7.297, 18.097], [7.63, 2.353, 16.279], [7.084, 2.082, 18.335], [0.123, 3.872, 23.252], [6.716, 9.216, 18.199], [2.712, 5.624, 22.147], [1.267, 5.625, 23.671], [9.379, 0.376, 21.662], [8.073, 7.466, 17.794], [4.126, 7.37, 21.663], [6.52, 2.119, 23.673], [4.297, 0.48, 19.523], [5.626, 2.152, 19.785], [0.178, 8.051, 17.541], [9.504, 0.21, 19.579], [0.591, 0.618, 18.444], [3.012, 3.8, 17.862], [5.772, 3.755, 17.733], [1.993, 1.471, 13.098], [0.123, 7.372, 23.244], [8.212, 5.793, 19.976], [1.594, 7.373, 21.852], [4.078, 9.12, 23.62], [7.962, 9.121, 22.139], [1.812, 5.404, 18.252], [9.018, 0.581, 14.816], [6.846, 7.372, 21.852], [1.269, 9.119, 23.669], [9.495, 7.501, 19.339], [9.327, 9.123, 23.615], [4.076, 5.625, 23.625], [8.55, 2.105, 19.94], [7.176, 7.421, 15.941], [3.312, 4.269, 13.468], [0.89, 1.797, 11.736], [0.164, 5.85, 19.375], [7.906, 7.764, 14.368], [2.737, 2.683, 14.12], [2.89, 1.928, 15.748], [0.069, 3.426, 12.247], [4.123, 10.241, 15.646], [3.011, 0.358, 17.876], [7.914, 10.052, 13.17], [9.49, 7.179, 13.738], [0.654, 3.524, 18.587], [0.882, 5.238, 11.984], [7.085, 1.546, 12.87], [5.563, 3.726, 14.514], [6.541, 3.864, 15.955], [2.686, 7.332, 18.404], [9.82, 5.451, 13.186], [8.156, 0.294, 18.095]]}, "structure_after_r2SCAN": {"cell_angstrom": [10.5, 10.5, 29.0], "elements": "O O Si O O O O Si Si O O Si O O O Si O O Si Si Si O O Si O O O Si O O Si Si O O O O O Si Si O O O Si Si O O Si O O Si O O O O O O O O O Si O Si Si O O O O Si Si O O Si Hf O O O Hf Hf O O O Hf O Hf O Hf Hf O O Hf Hf O O O O Hf O O O O Hf Hf O Hf Hf O O O O O O O O O Hf Hf Hf Hf O O O O O Hf O O Hf O O O O Hf O O O Hf Hf O O O Hf O O O Ga O Ga O O Ga O O La O La Ga O Ga O O Ga O O O", "tags": "10001011101011000110110111110011001110110101000100010101111001010000100011221212111121222222212221121212211211221112122212211111111212221122122111111111111111111111", "positions_angstrom": [[9.872, 0.85, 11.58], [0.514, 7.755, 8.121], [7.578, 5.099, 6.16], [5.448, 2.96, 7.514], [-0.021, 9.185, 10.178], [6.96, 9.418, 5.943], [1.111, 7.161, 11.862], [9.164, 3.998, 12.843], [2.716, 0.466, 9.656], [1.35, 4.02, 5.576], [0.288, 7.962, 14.778], [0.034, 3.964, 6.56], [1.434, 1.374, 10.004], [4.575, 10.219, 13.345], [3.249, 5.728, 5.806], [6.077, 6.374, 8.414], [7.47, 6.648, 5.586], [10.08, 6.42, 10.076], [9.58, 0.055, 10.198], [3.808, 7.034, 6.57], [6.739, 2.703, 11.819], [7.752, 3.972, 12.105], [5.039, 7.69, 5.741], [9.312, 2.192, 15.483], [2.102, 4.301, 11.159], [8.001, 10.162, 10.442], [6.964, 2.186, 10.268], [5.033, 4.447, 13.233], [6.71, 7.757, 7.847], [0.316, 5.029, 7.751], [6.78, 0.607, 9.879], [4.58, 9.832, 11.778], [4.504, 6.445, 7.944], [2.979, 3.756, 7.647], [3.179, 10.196, 11.029], [5.198, 8.314, 11.693], [0.201, 2.495, 16.278], [4.164, 3.02, 8.471], [10.377, 7.82, 11.044], [2.274, 9.048, 16.23], [4.05, 3.232, 5.323], [2.082, 5.963, 9.195], [5.555, 2.891, 5.908], [1.118, 7.855, 16.128], [9.461, 0.794, 8.754], [3.743, 1.508, 8.879], [9.966, 0.881, 7.224], [5.565, 0.146, 10.792], [0.534, 10.145, 6.912], [2.902, 4.169, 6.056], [2.411, 9.718, 8.651], [6.178, 6.387, 10.042], [6.595, 4.036, 5.396], [5.255, 3.332, 12.055], [0.008, 2.388, 6.948], [6.365, 9.238, 16.198], [5.601, 5.892, 12.703], [3.758, 6.318, 10.984], [1.582, 6.319, 16.405], [0.559, 6.25, 8.762], [9.084, 4.483, 5.994], [5.248, 6.744, 11.353], [1.488, 8.949, 7.566], [4.252, 4.109, 9.668], [8.576, 0.774, 6.414], [6.12, 1.372, 5.733], [6.996, 5.216, 7.695], [7.029, 0.372, 6.669], [3.08, 5.127, 10.171], [2.605, 8.134, 6.68], [6.599, 0.377, 8.293], [6.583, 7.89, 6.222], [1.85, 2.336, 17.436], [3.145, 9.519, 20.007], [6.736, 5.891, 23.659], [1.817, 0.643, 21.853], [7.041, 5.895, 18.391], [2.928, 9.39, 22.135], [8.374, 4.24, 18.234], [9.593, 4.141, 21.654], [5.846, 0.795, 17.867], [4.484, 4.008, 19.476], [9.223, 8.119, 12.122], [9.76, 4.348, 19.578], [4.293, 2.393, 23.623], [1.896, 9.498, 18.368], [0.341, 0.639, 23.24], [4.347, 0.643, 21.659], [9.542, 2.392, 23.614], [2.93, 2.392, 22.144], [8.178, 5.89, 22.131], [9.54, 5.895, 23.61], [6.737, 9.386, 23.66], [5.62, 5.729, 19.777], [1.484, 2.391, 23.667], [5.592, 0.637, 23.244], [4.344, 4.14, 21.66], [8.352, 9.338, 19.936], [0.412, 9.291, 19.821], [7.063, 4.138, 21.852], [4.466, 7.593, 19.565], [5.591, 7.638, 23.237], [3.218, 2.368, 19.979], [5.591, 4.139, 23.245], [8.179, 2.39, 22.137], [3.152, 5.709, 19.989], [7.141, 5.871, 16.277], [1.814, 4.141, 21.854], [9.246, 3.25, 14.234], [5.589, 9.456, 19.695], [9.591, 7.639, 21.648], [7.064, 0.639, 21.85], [5.796, 7.556, 18.081], [7.876, 2.653, 16.285], [7.284, 2.342, 18.34], [0.339, 4.14, 23.243], [6.905, 9.499, 18.194], [2.928, 5.892, 22.137], [1.483, 5.893, 23.661], [9.595, 0.644, 21.652], [8.238, 7.719, 17.791], [4.342, 7.638, 21.653], [6.736, 2.387, 23.663], [4.489, 0.736, 19.507], [5.825, 2.424, 19.794], [0.317, 8.286, 17.541], [9.705, 0.472, 19.567], [0.786, 0.874, 18.434], [3.208, 4.047, 17.84], [5.954, 4.006, 17.741], [1.71, 1.852, 13.144], [0.339, 7.64, 23.235], [8.408, 6.067, 19.975], [1.81, 7.641, 21.843], [4.294, 9.388, 23.61], [8.178, 9.389, 22.129], [1.998, 5.646, 18.234], [9.157, 0.687, 14.999], [7.062, 7.64, 21.842], [1.485, 9.387, 23.66], [9.681, 7.76, 19.323], [9.543, 9.391, 23.605], [4.292, 5.893, 23.615], [8.753, 2.372, 19.932], [7.298, 7.668, 15.964], [3.464, 4.448, 13.667], [0.846, 2.024, 11.593], [0.355, 6.11, 19.351], [7.98, 7.904, 14.352], [2.721, 2.886, 14.112], [3.009, 2.075, 15.703], [-0.198, 3.604, 11.739], [4.216, 10.402, 15.584], [3.205, 0.571, 17.861], [8.187, 10.194, 13.258], [9.536, 7.233, 13.73], [0.842, 3.779, 18.568], [0.749, 5.344, 11.76], [7.057, 1.526, 12.838], [5.855, 3.877, 14.486], [6.714, 4.119, 15.977], [2.882, 7.593, 18.373], [9.797, 5.51, 13.115], [8.357, 0.562, 18.092]]}, "run_times": ["melt and quench of 2 cells with the learned potential PET-MAD, 64 runs (164 atoms): 2,254 to 5,695 s each on 4 vCPUs (AMD EPYC, Intel Xeon).", "r²SCAN relaxation, 128 runs (164 atoms): 129 to 1,368 s each on 16 vCPUs (AMD EPYC, Intel Xeon).", "HSE06 single point, 4 runs (164 atoms): 398 to 776 s each on 16 vCPUs (AMD EPYC)."]}